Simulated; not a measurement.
{"formula": "LaTaO4", "space_group": "Pbca", "property": "band gap", "method": {"name": "HSE06, without phonons or spin–orbit coupling, but for the values that name the coupling", "program": "dft"}, "notes": ["Whether the gap is direct is left open, since the calculated cell is nearly 2 copies of a smaller one, whose bands it folds together.", "The change that spin–orbit coupling makes to the gap is from HSE06 made self-consistent with it.", "The remaining notes are on the crystal's structure and ground state.", "A real form can lie above another if it is made at high pressure or temperature. DFT can also misrank two forms, as r²SCAN puts rutile above anatase, and hcp Co above bcc."], "values": {"band_gap_eV": 4.2, "gap_type": null, "least_direct_gap_eV": null, "band_gap_with_spin_orbit_eV": 4.19}, "structure": {"cell": {"a": 7.523, "b": 7.962, "c": 11.1}, "sites": [["La", "8c", 0.247, 0.1275, 0.0262], ["Ta", "8c", 0.0003, 0.6156, 0.7503], ["O", "8c", 0.0021, 0.1265, 0.2472], ["O", "8c", 0.07, 0.122, 0.5801], ["O", "8c", 0.0685, 0.6266, 0.5793], ["O", "8c", 0.2499, 0.126, 0.8067]], "relaxed_in": "r²SCAN", "starting_structure": "a calculated one from the Materials Project"}, "ground_state": {"method": "r²SCAN", "program": "dft", "energy_above_hull_meV_per_atom": 19, "band_gap_eV": 3.24, "band_gap_with_spin_orbit_eV": 3.22, "magnetic_order": "none"}, "notes_on_the_results": {"notes": ["The remaining notes are on the crystal's structure and ground state.", "The crystal's structure is within 0.1 Å of space group Pbcm.", "The crystal lies 19 meV per atom above another structure of this formula, a measured one (COD 1528966) in space group P2_1/c."], "on_the_method": {"known_error": "In our tests on 35 oxides of early transition metals to which it gave over 4 eV, HSE06's gap was always wider than the measured one, mostly an edge of absorption, by 1.0 eV on average."}}, "run_times": {"this_property": ["HSE06 single point (48 atoms, 8 k-points): 28 s on 16 vCPUs (AMD EPYC).", "HSE06+SOC single point (48 atoms, 8 k-points): 3.0 min on 32 vCPUs (AMD EPYC).", "Together these used 1.7 vCPU-hours."]}}